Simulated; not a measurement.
{"step": "AlH2(Me-amd)* → AlH(Me-amd)* + H*", "abbreviations": {"Me-amd": "N,N'-dimethylacetamidinate, C4H9N2"}, "face": "RhAl(110)", "about": "Part of a network of reactions for the thermal atomic layer deposition of RhAl on itself. The slab was cut from the crystal at rev-vdW-DF2's lattice (a = 2.990 Å), and is 6.4 Å thick, with its lowest 50% of atoms held and Al and Rh outermost. In rev-vdW-DF2 it had the lowest surface energy of 8 endings of 5 low-index faces that aren't polar, each in its smallest cell, at chemical potentials midway between those of the film's equilibria with its two neighbouring solids. In rev-vdW-DF2's tests of this slab with Cl, CO and an adatom, a finer k-mesh than the energies' moved an energy of adsorption by up to 0.04 eV (2.3%), a wider cell (where the site was the same) by 0.009 eV (0.5%), and more held layers by 0.06 eV (3.7%), where the percentages are of those energies' mean size.", "method": "Plane-wave PAW DFT in our DFT code. rev-vdW-DF2 made the structures and vibrations, from starts that learned potentials proposed, and r²SCAN+rVV10, optB88-vdW and RPBE are single points on those structures. optB88-vdW is close kin to rev-vdW-DF2, so their agreement shows little, and RPBE has no dispersion, so it binds large fragments too weakly. A star marks what is adsorbed. Each fragment is alone in its cell on a clean face, where a film that grows is crowded and rough. Energies are electronic, with no zero-point energy unless they say so. The slab is Al32Rh32, with its lowest 32 atoms held, in a cell of 1.01 nm² by 25 Å, with a dipole correction. Its k-mesh is 2×2 shifted for structures and 3×3 for energies, which are extrapolated from a Gaussian smearing of 0.2 eV. Each energy had a search for lower electronic states. rev-vdW-DF2's also tested for a magnet, and the other methods have spin only where it found one. Wavenumbers are with the slab held still, so by the reduced mass the stretch of a bond to one of its atoms is too low, by up to about half where that atom is much the lighter. Reactants and products are each at their lowest found, and apart, from runs that aren't among those timed here. Free molecules and solids were relaxed in rev-vdW-DF2 too, in cells and meshes of their own, and each method has one cutoff for them and the slab. Atoms count as bonded within 1.22 times the sum of their covalent radii plus 0.1 Å, and hollows of different stacking aren't told apart.", "search": "The learned potential PET-MAD began 18 scans and 40 guesses with the bonds half made, and refined the lowest, which it also tried at 24 other places. Another learned potential climbed from 32 copies of the lowest tops. DFT tried 1 of the lowest paths, and a lower one may exist. Moves between sites and conformers are taken to be faster than the step. One calculator jumped between all these structures, which is the likely cause of any warning on its trajectory's energy.", "known_errors": ["Against 15 barriers of small molecules on Ru, Rh, Ir and NiAl, derived from measurements (three are those of functionals that match molecular beams, one of them RPBE), the mean absolute error was 0.41 eV (46% of the mean size) in rev-vdW-DF2, 0.50 (55%) in r²SCAN+rVV10, 0.35 (39%) in optB88-vdW and 0.16 (18%) in RPBE. On average rev-vdW-DF2 put the 7 from the gas 0.56 eV (77%) too low, the 5 splittings on the surface 0.29 eV (31%) too low and the 3 recombinations 0.28 eV (22%) too high. In rev-vdW-DF2, 29 differences between them of over 0.2 eV (0.87 on average) were 58% off, and 86% had the right sign. So rev-vdW-DF2 missed our pass mark (0.2 eV and 25%, with differences under 50% off and 85% right in sign). RPBE met it. Trends between faces are barely tested. No measured case had a halogen, a precursor or a large ligand, or was on Mo or a silicide.", "In all 26 whole reactions that were checked against tabulated enthalpies (of metal halides, carbonyls and RuO₄), all four methods put the way from the gaseous precursor to the film too far uphill, by a mean 1.6 to 1.9 eV a molecule (47% to 57% of the mean size). Their spread doesn't show this error, and how it's shared among the steps is unknown.", "A random 162 steps were searched again on PET-MAD alone, about three times as hard and from another seed. In rev-vdW-DF2 its top was over 0.1 eV lower (about 14% of a typical barrier) in 24, and that much higher in 11. Only 10 of the lower ones were converged saddles that lead to the products, and those were at most 0.5 eV lower.", "As a test of the program alone, VASP made r²SCAN+rVV10 single points on the same structures for 1099 steps of smaller fragments without spin. Its barriers differed from our DFT code's by a mean 0.004 eV (0.6% of their mean size), and by at most 0.03."], "outcome": "The top is a saddle that was converged on DFT's forces, with a negative curvature along its mode. DFT relaxations from its two sides gave the structures before and after it. Those could stop at 0.05 eV/Å, so either may be a shelf and no true minimum.", "top_above_the_reactants_eV": {"rev-vdW-DF2": 0.05, "r²SCAN+rVV10": 0.05, "optB88-vdW": 0.06, "RPBE": 0.07, "range": "0.02 eV, of values near zero (0.01 eV without RPBE)"}, "top_above_the_free_molecule_eV": {"rev-vdW-DF2": -3.35, "r²SCAN+rVV10": -3.84, "optB88-vdW": -3.2, "RPBE": -2.47, "range": "1.37 eV, 43% of their mean size (0.64 eV without RPBE)", "signs": "agree"}, "reaction_energy_eV": {"rev-vdW-DF2": -0.05, "r²SCAN+rVV10": -0.03, "optB88-vdW": -0.04, "RPBE": -0.03, "range": "0.02 eV, of values near zero (0.02 eV without RPBE)", "signs": "too near zero to tell"}, "rates": {"about": "By transition-state theory, at kT/h over the highest in free energy of the top and the two sides, with no tunnelling, diffusion or count of equivalent paths. Where two fragments meet, a constant is per site, and is to be multiplied by both coverages. The adsorbate's atoms vibrate harmonically on a rigid slab, with imaginary modes and those under 50 cm⁻¹ raised to that, which understates the entropy of what is loosely bound.", "°C": [200, 300, 400], "forward": "In every method its free energy only falls, so it's at the theory's ceiling of kT/h, about 1e13 per s.", "backward": {"rev-vdW-DF2_zero_point_change_to_the_top_eV": -0.02, "rev-vdW-DF2_prefactor_over_the_top_at_300_°C_per_s": "2.0e+13", "log10_rate_constant_per_s": {"rev-vdW-DF2": [12.3, 12.5, 12.7], "r²SCAN+rVV10": [12.5, 12.7, 12.8], "optB88-vdW": [12.4, 12.6, 12.7], "RPBE": [12.4, 12.6, 12.8], "range": [0.2, 0.2, 0.1], "range_without_RPBE": [0.2, 0.2, 0.1]}}, "from_the_gas": {"about": "Of an ideal gas that is trapped at every collision, and then either leaves or takes this step, on 15 sites a nm².", "collisions_per_site_and_s_at_10_Pa": [7600.0, 6900.0, 6300.0], "log10_chance_per_collision": {"rev-vdW-DF2": [0.0, 0.0, 0.0], "r²SCAN+rVV10": [0.0, 0.0, 0.0], "optB88-vdW": [0.0, 0.0, 0.0], "RPBE": [0.0, 0.0, 0.0], "range": [0.0, 0.0, 0.0], "range_without_RPBE": [0.0, 0.0, 0.0]}}}, "in_rev-vdW-DF2": {"apart": {"AlH2(Me-amd)*": "Al to 2 Al and 2 Rh; H to 1 Rh (×2)", "AlH(Me-amd)*": "Al to 2 Al and 2 Rh; H to 1 Rh", "H*": "H to 1 Al and 2 Rh"}, "along_the_path": {"before": {"eV_against_the_top_on_the_structures_mesh": -0.05, "parting_Al1–H17_Å": 1.99, "bonded": "Al to 2 Al and 2 Rh; H to 1 Rh (×2)"}, "top": {"eV_against_the_top_on_the_structures_mesh": 0.0, "parting_Al1–H17_Å": 2.52, "bonded": "Al to 2 Al and 2 Rh; H to 1 Rh (×2)"}, "after": {"eV_against_the_top_on_the_structures_mesh": -0.08, "parting_Al1–H17_Å": 3.09, "bonded": "Al to 2 Al and 2 Rh; H to 2 Rh; H to 1 Rh"}}, "at_the_top": {"bonds_to_the_slab_Å": {"Al1–Rh(s)": [2.45, 2.48], "Al1–Al(s)": [2.94, 3.0], "H17–Rh(s)": [1.66], "H18–Rh(s)": [1.66]}, "own_bonds_Å": {"Al1–N6": 1.92, "C2–N6": 1.45, "Al1–C7": 2.34, "N6–C7": 1.34, "C7–C8": 1.5, "Al1–N12": 1.92, "C7–N12": 1.34, "N12–C13": 1.45, "Al1–H18": 1.96}, "bader_charge_e": 0.75, "bader_charges_e": {"Al1": 2.15, "C2": 0.37, "N6": -1.37, "C7": 0.98, "C8": 0.02, "N12": -1.36, "C13": 0.37}, "work_function_eV": {"clean": 5.05, "with_it": 3.38}, "d_band_centre_of_the_bonded_atoms_when_clean_eV": -1.61, "largest_move_of_a_slab_atom_Å": 0.18, "wavenumbers_cm-1": "360i 40i 31 36 44 66 79 105 116 135 154 196 233 254 259 270 281 336 509 557 583 592 704 802 937 1010 1066 1087 1106 1127 1140 1259 1348 1386 1405 1417 1428 1442 1443 1445 1448 1499 1514 1661 1706 2897 2900 2943 2949 2953 2998 3003 3019 3053", "structure_Å": "Al1 0.00 0.00 1.92; C2 2.08 -1.39 3.93; H3 2.59 -1.82 3.05; H4 1.74 -2.23 4.56; H5 2.82 -0.80 4.49; N6 0.97 -0.59 3.47; C7 0.20 0.18 4.24; C8 0.38 0.37 5.71; H9 1.06 1.22 5.90; H10 0.83 -0.52 6.17; H11 -0.58 0.60 6.20; N12 -0.74 0.79 3.50; C13 -1.68 1.77 4.00; H14 -2.40 1.33 4.72; H15 -1.18 2.62 4.50; H16 -2.26 2.17 3.16; H17 1.04 2.20 1.27; H18 -1.19 -1.53 1.61; Al(s) -1.86 1.24 -0.09; Al(s) 1.72 -1.29 -0.09; Rh(s) -0.94 -1.25 -0.01; Rh(s) 0.82 1.21 -0.04"}}, "notes": ["No barrier was sought between the gas and its adsorbed state."], "run_times": ["a search for a fragment's poses with the learned potential PET-MAD (82 atoms): 618 s on 16 vCPUs (AMD EPYC).", "a search for a step's saddles with the learned potential PET-MAD (82 atoms): 646 s on 16 vCPUs (Intel Xeon).", "rev-vdW-DF2 search for a saddle and its ends in our DFT code, with the learned potential PET-MAD choosing the steps (82 atoms): 278 s on 16 vCPUs (AMD EPYC).", "rev-vdW-DF2 relaxation of a slab in our DFT code (64 atoms): 21 s on 16 vCPUs (AMD EPYC).", "rev-vdW-DF2 single point on a slab in our DFT code, with a search for lower electronic states, 3 runs (64 to 82 atoms): 12 to 218 s each on 16 vCPUs (AMD EPYC).", "r²SCAN+rVV10 single point on a slab in our DFT code, with a search for lower electronic states, 2 runs (64 to 82 atoms): 72 to 108 s each on 16 vCPUs (AMD EPYC).", "optB88-vdW single point on a slab in our DFT code, with a search for lower electronic states, 2 runs (64 to 82 atoms): 21 to 152 s each on 16 vCPUs (AMD EPYC, Intel Xeon).", "RPBE single point on a slab in our DFT code, with a search for lower electronic states, 2 runs (64 to 82 atoms): 18 to 53 s each on 16 vCPUs (AMD EPYC, Intel Xeon).", "searches for saddles and their ends with a learned potential, and not DFT (82 atoms): 30 s on one shared H100.", "rev-vdW-DF2 force constants of an adsorbate by finite differences in our DFT code, 3 runs (82 atoms): 404 to 665 s each on 16 vCPUs (AMD EPYC, Intel Xeon)."]}